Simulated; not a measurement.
{"formula": "Mg6Pd10Cu", "space_group": "P-31m", "property": "Bader charges", "method": {"name": "r²SCAN, with Bader's analysis of the density", "program": "our DFT code", "known_error": "In our tests on over 100 crystals, our DFT code's and VASP's mean charges of an element differed by 0.01 e in the median, and by about 0.3 e at most, in perchlorates, where our DFT code's match a calculation with all the electrons."}, "notes": ["Sites are numbered by element in the order of the structure's list, and are given only where an element's atoms differ by 0.05 e or more.", "A Bader charge is not an oxidation state: in a salt it's usually smaller, and in an alloy it also counts how the atoms share the space.", "Our own script averages the atoms' charges, and gives any maximum of the density on a bond between two like atoms of a non-metal or metalloid to those atoms.", "Electrons between the atoms, as in an electride, count as an atom's unless the density has a maximum there."], "structure": {"cell": {"a": 7.516, "c": 5.388}, "sites": [["Mg", "6k", 0.3769, 0, 0.2184], ["Pd", "2c", "1/3", "2/3", 0], ["Pd", "2d", "1/3", "2/3", 0.5], ["Pd", "6k", 0.2744, 0, 0.698], ["Cu", "1a", 0, 0, 0]], "relaxed_in": "r²SCAN", "starting_structure": "a calculated one from the Alexandria database"}, "values": {"mean_charges_e": {"Mg": 1.59, "Pd": -0.95, "Cu": -0.03}, "charges_of_unlike_sites_e": {"Pd1": -1.21, "Pd2": -0.77, "Pd3": -0.92}, "mean_basin_volumes_Å3": {"Mg": 5.3, "Pd": 21.7, "Cu": 14.4}}, "ground_state": {"method": "r²SCAN", "program": "our DFT code", "energy_above_hull_meV_per_atom": 104, "magnetic_order": "none"}, "run_times": {"this_property": ["Our DFT code, r²SCAN single point with Bader charges (17 atoms, 441 k-points): 22 s on 16 vCPUs (Intel Xeon)."]}}